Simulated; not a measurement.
{"formula": "Ag3Pt3Te8", "space_group": "R-3m", "property": "plasma frequency and Fermi velocity", "method": {"name": "r²SCAN+rVV10", "program": "The DFT code and BoltzTraP2 26.3.1", "known_error": "In our tests on 28 metals, its plasma frequencies missed the measured ones by 13% in the median and were mostly too high, most of all in the magnets Fe and FeSn, at 1.7 and 2.6 times the measured."}, "notes": ["BoltzTraP2 interpolated the bands from 1156 irreducible k-points. The sums over the Fermi surface are at 300 K, without spin–orbit coupling. The plasma frequency is Drude's, unscreened. All electrons are taken to have one mean free path λ, which isn't calculated. Correlations that make electrons heavier are left out."], "values": {"plasma_frequency_eV": 2.68, "rms_fermi_velocity_1e5_m_per_s": 3.6, "resistivity_times_mean_free_path_1e-16_ohm_m2": 28.3, "lowest_plasma_frequency_eV": 2.58, "highest_plasma_frequency_eV": 2.73, "resistivity_times_mean_free_path_along_best_axis_1e-16_ohm_m2": 27.6, "resistivity_times_mean_free_path_along_worst_axis_1e-16_ohm_m2": 29.8}, "structure": {"cell": {"a": 8.135, "c": 19.845}, "sites": [["Ag", "3a", 0, 0, 0], ["Ag", "6c", 0, 0, 0.3784], ["Pt", "9d", 0.5, 0, 0.5], ["Te", "6c", 0, 0, 0.2359], ["Te", "18h", 0.1522, 0.8478, 0.0921]], "relaxed_in": "r²SCAN+rVV10", "starting_structure": "a calculated one from the Alexandria database"}, "ground_state": {"method": "r²SCAN+rVV10", "program": "dft", "energy_above_hull_meV_per_atom": 110, "magnetic_order": "none"}, "notes_on_the_results": {"notes": ["The plasma frequency is 2.73 eV in the ab plane and 2.58 along c, with a root mean square of 2.68. On their own k-mesh, these sums have 0.57 states per eV and atom at the Fermi level.", "The resistivity times λ is 27.6 × 10⁻¹⁶ Ω m² in the ab plane and 29.8 along c, with a harmonic mean of 28.3."]}, "run_times": {"this_property": ["r²SCAN+rVV10 single point with band energies, 10 runs (14 atoms, 5×5×5 k-mesh): from 9 s (bands at 65 k-points) to 1.7 min (bands at 578 k-points) on 16 vCPUs, summing to 8.1 min.", "BoltzTraP2, band interpolation and Boltzmann transport, 5 runs (14 atoms, 8 bands): from 3 s (32 irreducible k-points) to 11 s (1,156 irreducible k-points) on 4 vCPUs (AMD EPYC), summing to 25 s.", "Together these used 2.2 vCPU-hours."]}}